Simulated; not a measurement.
{"material": "amorphous Sb₂₂S₆₀Se₁₈", "family": "infrared chalcogenide glasses", "design": {"base": "S", "second": "Se", "second_percent": 18, "third": "Sb", "third_percent": 22, "fourth": null, "fourth_percent": 0}, "nominal_atomic_percent": {"S": 60.0, "Sb": 22.0, "Se": 18.0}, "method": "A learned potential (a NEP) made 4 melts of about 100 atoms at 1400 K. The DFT code then cooled them on r²SCAN+rVV10's own forces, from 1200 to 300 K at 14 K/ps under 0.3 GPa, at Γ, with large-core PAW datasets, a cutoff of 300 eV, a smearing of 0.15 eV, steps of 7 fs and a loose convergence of the electrons. It then relaxed the atoms and the volume at 0 K, with its usual datasets. The load was chosen to bring six trial glasses near their measured densities when a learned potential cooled them. So fast a quench leaves more disorder than a real glass has, and the composition may really crystallise or unmix. The DFT code calculated the cells in r²SCAN+rVV10 at Γ, without spin. A cell counts as relaxed if no force is over 0.15 eV/Å. A learned potential proposes how the ions follow a strain or a field, and directions in which it slides are pinned. That can leave one cell's modulus a fifth too high. The moduli are Voigt's averages, an upper bound. Neighbours are counted within 0.4 Å of the sum of their covalent radii but not across four-membered rings, and their means are over the atoms. The mean bond length averages each kind of bond's median. The formation energy is from the elements' crystals, in the same build and at the same cutoff but on their own k-meshes, with no correction. The electrons' responses are plain r²SCAN's. ε∞ and the Born charges are by perturbation theory, on a shifted 2×2×2 mesh. The spectrum is the DFT code's, of independent electrons on a 2×2×2 mesh, with the empty bands raised by HSE06's shift. Tauc's line is fitted where α is 100,000 to 400,000 per cm. The index is at 1550 nm, from that spectrum alone. The index leaves out the defects' absorption, below the Tauc gap or under 0.25 eV in r²SCAN. From that cut up to the foot of the range of Tauc's fit, or to 0.2 eV above the cut if that is higher, ε₂ is capped by a curve of Tauc's form, (1 − cut/E)², which is scaled to meet the spectrum there, so that ε₂ falls to zero with no step. That shape is a choice. The index's standard error holds the cut and the cap still. A nearly gapless cell's index can be a fifth from the others'. In plain r²SCAN the mean gap of the cells is 1.54 eV at Γ, but 1.45 eV on the spectrum's mesh, so a gap at Γ can overstate a cell's band gap.", "check_against_measurements": "None of these values has been checked against measurements.", "density_g_per_cm3": {"mean": 3.473, "standard_error": 0.019, "cells": 4}, "youngs_modulus_gpa": null, "refractive_index": {"mean": 2.493, "standard_error": 0.013, "cells": 4}, "static_dielectric_constant": {"mean": 10.39, "standard_error": 0.535, "cells": 4}, "tauc_gap_ev": {"mean": 1.871, "standard_error": 0.028, "cells": 4}, "mean_coordination": {"mean": 2.245, "standard_error": 0.01, "cells": 4}, "mean_bond_length_angstrom": {"mean": 2.359, "standard_error": 0.003, "cells": 4}, "formation_energy_ev_per_atom": {"mean": -0.063, "standard_error": 0.002, "cells": 4}, "reuss_lower_bound_on_youngs_modulus_gpa": null, "neighbours": {"S": {"S": {"number": 0.925, "median_distance_angstrom": 2.058}, "Sb": {"number": 0.846, "median_distance_angstrom": 2.479}, "Se": {"number": 0.242, "median_distance_angstrom": 2.22}}, "Sb": {"S": {"number": 2.307, "median_distance_angstrom": 2.479}, "Se": {"number": 0.75, "median_distance_angstrom": 2.612}}, "Se": {"S": {"number": 0.806, "median_distance_angstrom": 2.22}, "Sb": {"number": 0.917, "median_distance_angstrom": 2.612}, "Se": {"number": 0.306, "median_distance_angstrom": 2.374}}}, "spectrum": {"note": "Near and below the gap it includes the defect states that so fast a quench leaves. There one cell's transition can dominate, and so coarse a mesh can exaggerate it.", "photon_energy_ev": [0.9, 1.4, 1.9, 2.4, 2.9, 3.4, 3.9, 4.4, 4.9], "epsilon_2": [0.0, 0.0, 0.012, 1.328, 3.793, 6.015, 7.264, 7.912, 8.091]}, "each_cells_hse06_gap_between_levels_at_gamma_ev": [2.141, 2.204, 1.894, 2.058], "hse06_shift_of_the_spectrum_ev": 0.565, "each_cells_refractive_index": [2.522, 2.458, 2.504, 2.49], "notes_on_the_results": {"why_null": "Values of youngs_modulus_gpa and reuss_lower_bound_on_youngs_modulus_gpa that aren't known to be sound are left out.", "remarks": ["HSE06's highest filled and lowest empty levels at Γ may be a defect's.", "HSE06's shift is how much further apart it puts the six levels on each side of the gap, on average, than r²SCAN does.", "Tauc's line is fitted to the cells' mean r²SCAN spectrum of independent electrons, raised by HSE06's shift, where α is 100,000 to 400,000 cm⁻¹.", "The cells that have a spectrum have a mean density of 3.473 g/cm³.", "The index depends on the place and the shape of its cut. With a linear ramp from 0.2 eV below the cut to 0.2 eV above it, in place of the cap, it would be 2.493."]}, "run_times": ["melt and quench on a learned NEP in LAMMPS, and an anneal on PET-MAD-S 1.6, of which only 4 hot melts are used here, 6 runs (100 atoms): 814 to 1,200 s each on 4 vCPUs (AMD EPYC, Intel Xeon).", "r²SCAN+rVV10 dynamics in the DFT code, for one of a quench's four stages, 16 runs (100 atoms): 250 to 440 s each on one H100.", "r²SCAN+rVV10 relaxation, 4 runs (100 atoms): 88 to 147 s each on 8 vCPUs (AMD EPYC).", "r²SCAN optical spectrum and HSE06 levels in the DFT code, 4 runs (100 atoms): 71 to 266 s each on 16 vCPUs (AMD EPYC, Intel Xeon).", "r²SCAN+rVV10 elastic constants in the DFT code, with the ions' moves proposed by the learned potential PET-MAD-S 1.6, 4 runs (100 atoms): 233 to 350 s each on 16 vCPUs (AMD EPYC, Intel Xeon).", "r²SCAN response to a field in the DFT code, 4 runs (100 atoms): 18 to 23 s each on one H100.", "r²SCAN+rVV10 force constants in the DFT code, along moves proposed by the learned potential PET-MAD-S 1.6, 4 runs (100 atoms): 131 to 215 s each on 16 vCPUs (AMD EPYC)."]}